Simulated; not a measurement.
{"formula": "Zr5Bi", "space_group": "Cmmm", "property": "magnetic ground state among collinear orders", "method": {"name": "r²SCAN", "program": "dft", "known_error": "On metals with no moment on V to Ni or in an f shell in our tests, it told rightly whether a magnet has a net moment or is an antiferromagnet in 4 of 7, gave moments to 7 of 18 that have no magnetic order, and made weak magnets' moments several times too large. Its competing phases and elements may have used any of our builds. Put on one zero, their energies agreed within 0.13 meV per atom in nine of ten, but about one magnetic run in fifty ended in another state."}, "notes": ["The moments are spins alone, and a site's is that within a sphere whose radius is about 0.4 of its atom's shortest bond.", "A label such as Zr1 counts that element's sites, in the structure's order.", "The values with spin–orbit coupling rest on a further run, with no atom moved and the spins started along c. All the others leave it out.", "The polarisation is averaged over about 0.1 eV."], "caution": "Some of these results are doubtful; see the notes after them.", "values": {"magnetic_order": "ferromagnetic", "kind_of_order_is_decided_in_this_method": true, "net_moment_μB_per_formula_unit": 0.38, "magnetisation_T": 0.031, "site_moments_μB": {"Zr1": 0.14, "Zr3": 0.06}, "spin_polarisation_at_fermi_level_percent": 7, "with_spin_orbit": {"sizes_of_spin_moments_μB": {"Zr": {"from": 0.0, "to": 0.19}}, "net_spin_moment_μB_per_formula_unit": 0.52}, "without_it_on_the_same_k_points": {"sizes_of_spin_moments_μB": {"Zr": {"from": 0.0, "to": 0.18}}, "net_spin_moment_μB_per_formula_unit": 0.52}, "list_of_orders": [{"order": "parallel spins", "energy_meV_per_magnetic_atom": -3.8}, {"order": "no moments", "energy_meV_per_magnetic_atom": 0}]}, "structure": {"cell": {"a": 4.455, "b": 14.46, "c": 4.344}, "sites": [["Zr", "2a", 0, 0, 0], ["Zr", "4i", 0, 0.3296, 0], ["Zr", "4j", 0, 0.17, 0.5], ["Bi", "2c", 0.5, 0, 0.5]], "relaxed_in": "r²SCAN", "starting_structure": "a calculated one from the Alexandria database"}, "ground_state": {"method": "r²SCAN", "program": "dft", "energy_above_hull_meV_per_atom": 54}, "notes_on_the_results": {"notes": ["By their coarse meshes of k-points, the list's energies can be several meV off.", "DFT often gives a metal weak moments that the real one lacks, so this one's may not be real.", "This is the lowest state found from seven collinear starts. The list's distances and energies, per magnetic atom, are from rougher runs with fewer k-points, on the structure relaxed from parallel spins. With the full k-points, and relaxed only where that promised a gain, the best other state lies 4.3 meV per magnetic atom higher. The atoms that count as magnetic here are 1/5 of the Zr.", "Its states at the Fermi level have no value with spin–orbit coupling, since the ground state and the further runs with it and without it don't all have the same net moment, which may or may not be the coupling's doing."]}}